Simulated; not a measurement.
{"formula": "Rb2NaBiF6", "space_group": "Fm-3m", "property": "infrared spectrum", "method": {"name": "r²SCAN, from the harmonic vibrations at Γ and the Born charges", "program": "dft", "known_error": "In our tests of r²SCAN on 200 measured infrared and Raman lines of 41 crystals, half of the frequencies were within 1.6% and nine in ten within 7%, soft ones worst, but no intensity was compared with a measurement."}, "notes": ["By symmetry, the optical modes are A1g + Eg + 2T2g, seen in Raman spectra alone; 4T1u, seen in infrared spectra alone; and T1g + T2u, seen in neither.", "Only a few kinds of bond are examined in naming a mode's motion, so it may also stretch others.", "The lines are at their harmonic, transverse frequencies, and a negative one is imaginary. Stability away from Γ wasn't calculated. Intensities are areas, averaged over directions and for a mole of the formula as it's written. A relative one has the largest as 100, and is null where symmetry forbids the line. Only the main shares of the kinetic energy are given.", "The values leave out spin–orbit coupling.", "The remaining notes are on the crystal's structure and ground state.", "Without spin–orbit coupling, the gap in r²SCAN of a compound of Pb, Bi or Po can be far wider than the real one, as it is in PbTe and Bi₂Te₃.", "With spin–orbit coupling a gap in r²SCAN is usually too narrow, so it needn't be nearer the real one than the gap without."], "caution": "Some of these results are doubtful; see the notes after them.", "values": {"infrared_active_lines": 4, "strongest_line_cm-1": null, "as_calculated_for_the_unstable_structure": {"strongest_line_cm-1": 330, "its_intensity_km_per_mol": 1582, "total_intensity_km_per_mol": 2084, "highest_polar_longitudinal_frequency_cm-1": 428, "lines": [{"frequency_cm-1": -64, "symmetry": "T1g", "relative_intensity": null, "raman_active": false, "kinetic_energy": "F 100%"}, {"frequency_cm-1": 50, "symmetry": "T1u", "relative_intensity": 21, "raman_active": false, "kinetic_energy": "Rb 57%, F 36%"}, {"frequency_cm-1": 54, "symmetry": "T2g", "relative_intensity": null, "raman_active": true, "kinetic_energy": "Rb 95%"}, {"frequency_cm-1": 73, "symmetry": "T2u", "relative_intensity": null, "raman_active": false, "kinetic_energy": "F 100%"}, {"frequency_cm-1": 108, "symmetry": "T1u", "relative_intensity": 9, "raman_active": false, "kinetic_energy": "F 55%, Bi 34%"}, {"frequency_cm-1": 170, "symmetry": "T2g", "relative_intensity": null, "raman_active": true, "kinetic_energy": "F 95%"}, {"frequency_cm-1": 233, "symmetry": "T1u", "relative_intensity": 1, "raman_active": false, "kinetic_energy": "Na 88%", "motion": "stretches Na–F"}, {"frequency_cm-1": 330, "symmetry": "T1u", "relative_intensity": 100, "raman_active": false, "kinetic_energy": "F 84%", "motion": "stretches Bi–F and Na–F"}, {"frequency_cm-1": 382, "symmetry": "Eg", "relative_intensity": null, "raman_active": true, "kinetic_energy": "F 100%", "motion": "stretches Bi–F"}, {"frequency_cm-1": 481, "symmetry": "A1g", "relative_intensity": null, "raman_active": true, "kinetic_energy": "F 100%", "motion": "stretches Bi–F"}]}}, "structure": {"cell": {"a": 8.983}, "sites": [["Rb", "8c", 0.25, 0.25, 0.25], ["Na", "4a", 0, 0, 0], ["Bi", "4b", 0.5, 0.5, 0.5], ["F", "24e", 0.2496, 0, 0]], "relaxed_in": "r²SCAN", "starting_structure": "a measured one from the Crystallography Open Database"}, "ground_state": {"method": "r²SCAN", "program": "dft", "energy_above_hull_meV_per_atom": 16, "magnetic_order": "none"}, "notes_on_the_results": {"notes": ["No line or strength counts as a value, since the structure is unstable.", "The Born charges, as means over directions and each element's atoms, are 1.21 for Rb, 1.22 for Na, 3.57 for Bi and −1.20 for F. A line's dipole needn't follow from the mean Born charges, since their principal values run from −1.99 to −0.81 for F. A flat surface's strongest phonon polariton, at which the permittivity is −1, lies at 399 cm⁻¹.", "An imaginary frequency means that in r²SCAN the crystal would distort along that vibration. Moving the atoms along the vibration at 64i cm⁻¹ would lower the space group to I4/m, R-3 or C2/m, or further, depending on how its components are combined."]}, "run_times": {"this_property": ["r²SCAN DFPT Γ-point phonons, permittivity and Born charges with their ground state (10 atoms, 4×4×4 k-mesh, further k-points of its own for the field's response): 87 s on 4 vCPUs (AMD EPYC 7R13)."]}}